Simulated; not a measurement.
{"formula": "Cs2K2TiO4", "space_group": "I-42m", "property": "band gap", "method": {"name": "HSE06, without phonons or spin–orbit coupling, but for the values that name the coupling", "program": "dft"}, "notes": ["Coordinates of k are in the reciprocal axes of the conventional cell."], "values": {"band_gap_eV": 4.27, "gap_type": "direct", "valence_top_at": "Γ", "conduction_bottom_at": "Γ", "least_direct_gap_eV": 4.27, "band_gap_with_spin_orbit_eV": 4.27}, "structure": {"cell": {"a": 6.395, "c": 11.274}, "sites": [["Cs", "4e", 0, 0, 0.3111], ["K", "4c", 0, 0.5, 0], ["Ti", "2a", 0, 0, 0], ["O", "8i", 0.1655, 0.1655, 0.0934]], "relaxed_in": "r²SCAN+rVV10", "starting_structure": "a calculated one, made by putting other elements into a structure from the Materials Project or the Crystallography Open Database and relaxing it with the learned potential PET-OMat"}, "ground_state": {"method": "r²SCAN+rVV10", "program": "dft", "energy_above_hull_meV_per_atom": 76, "band_gap_eV": 3.25, "magnetic_order": "none"}, "notes_on_the_results": {"notes": ["The valence bands are as high at the zone-boundary point k = (0, 0, 1), to within 0.01 eV.", "Spin–orbit coupling doesn't change the gap in r²SCAN on this structure, and so is taken not to change HSE06's."], "on_the_method": {"known_error": "In our tests on 35 oxides of early transition metals to which it gave over 4 eV, HSE06's gap was always wider than the measured one, mostly an edge of absorption, by 1.0 eV on average."}}, "run_times": {"this_property": ["HSE06 single point with band energies (9 atoms, 3×3×3 k-mesh, bands at 4 k-points): 18 s on 16 vCPUs (Intel Xeon).", "r²SCAN single point, 2 runs (9 atoms): 7 s (36 k-points) and 22 s (200 k-points) on 4 vCPUs (Intel Xeon).", "r²SCAN single point with band energies, 2 runs (9 atoms, 36 k-points): 9 s (bands at 12 k-points) and 22 s (bands at 49 k-points) on 4 vCPUs (Intel Xeon).", "r²SCAN+SOC single point with band energies (9 atoms, 36 k-points, with a search for the band edges over many further k-points): 25 s on 16 vCPUs (Intel Xeon).", "Together these used 15 vCPU-minutes.", "Of these, the runs added for a study of the band edges with spin–orbit coupling (methods run: r²SCAN, r²SCAN+SOC) used 11 vCPU-minutes.", "A calculation may also rest on runs that weren't added for it."]}}